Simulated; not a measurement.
{"formula": "Mo2Rh9Zn", "space_group": "P4/mmm", "property": "relaxed structure and formation energy", "method": {"name": "r²SCAN", "program": "dft", "known_error": "On alloys and other crystals with few anions or none in our tests, it missed measured formation enthalpies by 0.05 eV per atom and volumes by 1.5% on average. Its competing phases and elements may have used any of our builds. Put on one zero, their energies agreed within 0.13 meV per atom in nine of ten, but about one magnetic run in fifty ended in another state."}, "notes": ["A learned potential took the relaxation's first steps, and DFT finished it. No distortion of lower symmetry was looked for, except any that an order of spins or orbitals brings, so the crystal may be unstable against one.", "The hull is built from a list of measured and predicted phases of these elements, in the same method. Most of those were relaxed by a learned potential and then loosely by DFT, which in a few left the potential's cell as it was.", "In our tests the cohesive energies of 22 transition metals missed by 0.4 eV per atom on average, and a compound carries its elements' errors in proportion.", "The states at the Fermi level are averaged over about 0.1 eV.", "A label such as Rh1 counts that element's sites, in the structure's order.", "The formation energy is relative to bcc Mo, fcc Rh and hcp Zn.", "Our list of phases has no other structure of this formula, so none was compared."], "values": {"formation_energy_eV_per_atom": -0.242, "energy_above_hull_meV_per_atom": 11, "cohesive_energy_eV_per_atom": 5.38, "band_gap_eV": 0.0, "states_at_fermi_level_per_eV_per_atom": 0.69, "unenhanced_sommerfeld_coefficient_mJ_per_K2_per_mol_of_atoms": 1.63, "density_g_per_cm3": 11.75, "volume_Å3_per_atom": 13.94, "magnetic_order": "none", "dimensions_of_bonding": 3, "is_polar": false, "nearest_neighbours_Å": {"Mo–Rh": 2.61, "Rh–Rh": 2.68, "Rh–Zn": 2.7}, "neighbours": {"Mo": "12 Rh (4 at 2.61, 4 at 2.71 and 4 at 2.76 Å) [cuboctahedron]", "Rh1": "4 Zn at 2.70 Å and 8 Rh at 2.73 Å [cuboctahedron]", "Rh2": "8 Rh (4 at 2.68 and 4 at 2.70 Å) and 4 Mo at 2.76 Å [cuboctahedron]", "Rh3": "8 Rh (4 at 2.68 and 4 at 2.69 Å) and 4 Mo at 2.71 Å [cuboctahedron]", "Rh4": "2 Mo at 2.61 Å, 8 Rh (2 at 2.69, 4 at 2.70 and 2 at 2.73 Å) and 2 Zn at 2.73 Å [cuboctahedron]", "Zn": "12 Rh (4 at 2.70 and 8 at 2.73 Å) [cuboctahedron]"}, "shortest_distances_of_other_pairs_Å": {"Mo–Zn": 3.73, "Mo–Mo": 3.82, "Zn–Zn": 3.82}, "lowest_mixture_of_other_formulas": [{"formula": "MoRh3", "space_group": "P6_3/mmc", "share_of_atoms": 0.533, "formation_energy_eV_per_atom": -0.262, "structure_is_from": "the Materials Project"}, {"formula": "MoRh8", "space_group": "I4/mmm", "share_of_atoms": 0.3, "formation_energy_eV_per_atom": -0.137, "structure_is_from": "OQMD"}, {"formula": "RhZn", "space_group": "Pm-3m", "share_of_atoms": 0.167, "formation_energy_eV_per_atom": -0.436, "structure_is_from": "the Materials Project"}], "energy_above_that_mixture_meV_per_atom": 11}, "structure": {"cell": {"a": 3.824, "c": 11.438}, "sites": [["Mo", "2g", 0, 0, 0.3259], ["Rh", "1c", 0.5, 0.5, 0], ["Rh", "2e", 0, 0.5, 0.5], ["Rh", "2h", 0.5, 0.5, 0.3358], ["Rh", "4i", 0, 0.5, 0.1701], ["Zn", "1a", 0, 0, 0]], "relaxed_in": "r²SCAN", "before_relaxation": {"source": "a calculated one from the Alexandria database", "space_group": "P4/mmm", "cell": {"a": 3.857, "c": 11.581}, "sites": [["Mo", "2g", 0, 0, 0.3262], ["Rh", "1c", 0.5, 0.5, 0], ["Rh", "2e", 0, 0.5, 0.5], ["Rh", "2h", 0.5, 0.5, 0.3359], ["Rh", "4i", 0, 0.5, 0.1702], ["Zn", "1a", 0, 0, 0]]}}, "notes_on_the_results": {"notes": ["No lower state came from starting with parallel or opposed spins."]}, "run_times": {"relaxation_and_ground_state": ["The learned potential PET-MAD, first guess at the structure, which DFT may not use (12 atoms): 25 s on 4 vCPUs (AMD EPYC).", "r²SCAN single point, 9 runs (12 atoms): from 8 s (243 k-points, light settings) to 17 s (243 k-points, spin-polarised, light settings) on 4 vCPUs (Intel Xeon), summing to 1.9 min.", "r²SCAN single point, 3 runs (24 atoms, spin-polarised, light settings): from 13 s (100 k-points) to 16 s (128 k-points) on 16 vCPUs (AMD EPYC), summing to 42 s.", "r²SCAN relaxation (12 atoms, 256 k-points, 5 steps): 10 s on 16 vCPUs (Intel Xeon).", "r²SCAN single point with band energies (12 atoms, 256 k-points, bands at 126 k-points): 10 s on 16 vCPUs (AMD EPYC).", "Together these used 26 vCPU-minutes."]}}